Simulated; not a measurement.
{"material": "amorphous SiO₂/largely crystalline HfO₂ with an oxide layer of 75% Be and 25% Li", "family": "dipole layers between amorphous silica and largely crystalline hafnia", "design": {"dopant": "Li", "codopant": "Be", "share": 75}, "added_cations_1e14_per_cm2": {"Be": 5.44, "Li": 1.81}, "method": "Learned potentials made this structure. NEP89 quenched the two films, and PET-MAD relaxed them, and then, with every mass set to 25 u, melted the middle of the stack at 5000 K, held it at 3200 K for 4.5 ps, cooled it to 1400 K in 9 ps and then to 100 K, and relaxed it. r²SCAN at 500 eV (PAW, Γ point, dipole correction) then relaxed it for up to 12 steps, towards 0.12 eV/Å. Atoms tagged 0 stayed where the potentials put them, and those tagged 2 moved as one body. The undoped stacks' and crystalline oxides' values were calculated beforehand in the DFT code, with the same PAW files. A threshold shift is the vacuum step of a blank, which is the same stack with a layer of HfO₂, less this stack's.", "check_against_measurements": "This method missed its check: for six elements, differences between mean shifts were 0.32 V off, where 0.25 was allowed and predicting no change gives 0.44. That supports a large change's direction, and not its size. The other quantities are unchecked. No measured shift was compared for Be. No measured shift was compared for Li.", "limits": "There is no silicon channel, gate metal or fixed charge, and the layer was put at the interface by hand. The potentials have no explicit long-range electrostatics. PET-MAD's energies favour large dipoles more than r²SCAN's do, so it probably exaggerates differences between layers. The slab's free faces can set its gap. The melt's height is fixed by an assumed volume for each oxide, which the added thickness mostly repeats.", "note": "This is one small glass. Its step scatters from glass to glass by 0.6 to 1.2 V, depending on the layer, so only the mean of many is a prediction. A state's shares are as the DFT code divides it among the atoms, and another division would give other shares.", "zero_of_the_shifts": "The blank only adds HfO₂ to HfO₂, which should shift nothing, yet its vacuum step lies 0.26 ± 0.05 V from that of the stack with no layer, for an unknown cause. So the zero of these shifts is unsure by about that much, and those from the blank were mostly more negative than the measured ones. This layer's mean shift is negative from the blank and positive from the stack with no layer, so the calculation doesn't show which way it moves a threshold.", "threshold_shift_of_all_cells_V": {"mean": -0.21, "standard_error": 0.079, "cells": 128, "mean_from_the_stack_with_no_layer": 0.055}, "r2SCAN": {"vacuum_step_hafnia_less_silica_eV": -1.823, "slab_gap_eV": 4.417, "highest_filled_state_shares": {"Si": 0.0, "O": 0.95, "Hf": 0.05, "Be": 0.0, "Li": 0.0}, "lowest_empty_state_shares": {"Si": 0.0, "O": 0.4, "Hf": 0.6, "Be": 0.0, "Li": 0.0}, "threshold_shift_V": 0.431, "largest_force_left_eV_per_angstrom": 0.113, "dopants": {"Be": {"effective_coordination_number": 3.21, "oxygen_bond_angstrom": 1.59, "share_of_its_oxygens_on_Si": 0.56, "share_of_its_oxygens_on_Hf": 0.5}, "Li": {"effective_coordination_number": 3.25, "oxygen_bond_angstrom": 2.029, "share_of_its_oxygens_on_Si": 0.83, "share_of_its_oxygens_on_Hf": 0.5}}, "Si_O_Si_bridges": 39, "oxygens_on_one_Si": 18, "O_O_bonds": 0}, "structure_from_the_learned_potentials": {"cell_angstrom": [10.5, 10.5, 28.0], "elements": "Si O O O O O O O O O Si Si O Si O O O O O Si O O Si Si Si O O Si O O O O O Si Si Si Si O O O Si O Si O O Si O Si O O O O O O O Si Si O O Si O Si Si O O Si O O O O O Si Hf Hf O Hf Hf O O O Hf O Hf O O O O O O O O O O O Hf Hf O O O O O O O O O O O Hf O O O Hf O Hf Hf O Hf O O Hf O Hf Hf O O Hf O O Hf O O Hf Hf O Hf O O O Hf O Hf O O Hf O O Be O Li O O O Be Be Be Li Be O Be", "tags": "010010000000111110100001100110100011110101010110101010110010011000011110111212122212222222211122112221121221121212111212122211122111212111121221111111111111111", "positions_angstrom": [[1.001, 0.464, 6.438], [0.718, 8.987, 9.947], [0.733, 9.462, 5.811], [10.414, 1.648, 6.096], [5.133, 7.177, 14.403], [9.079, 9.995, 8.775], [3.467, 5.588, 7.65], [7.79, 6.24, 5.45], [2.524, 7.428, 5.825], [0.857, 7.606, 7.763], [3.625, 1.691, 6.902], [9.263, 5.832, 6.033], [1.474, 10.081, 12.196], [5.922, 7.552, 15.698], [6.217, 1.942, 12.487], [8.116, 3.9, 12.406], [6.193, 5.752, 12.203], [1.061, 4.887, 8.0], [10.393, 1.849, 17.926], [0.24, 6.236, 8.393], [2.949, 3.075, 7.388], [9.174, 3.035, 8.13], [0.988, 7.881, 6.16], [7.545, 5.271, 11.538], [3.553, 2.766, 10.629], [4.939, 6.402, 5.502], [7.831, 2.153, 6.072], [1.239, 1.035, 11.516], [0.16, 6.263, 10.003], [4.55, 7.909, 7.582], [4.902, 2.09, 10.027], [6.599, 3.22, 8.13], [0.977, 0.293, 8.044], [2.572, 4.368, 8.262], [7.702, 2.302, 12.022], [0.088, 10.28, 9.289], [10.256, 6.347, 11.572], [7.242, 9.146, 10.643], [10.41, 6.859, 5.44], [5.328, 8.369, 12.34], [3.802, 6.824, 6.617], [7.924, 2.288, 10.401], [9.294, 2.764, 6.506], [7.689, 4.763, 9.971], [5.089, 1.95, 6.234], [5.672, 8.676, 10.829], [2.963, 4.034, 9.799], [7.906, 3.385, 9.107], [0.982, 2.141, 12.652], [3.947, 0.714, 8.135], [4.076, 0.786, 13.482], [9.305, 6.053, 7.657], [0.018, 0.943, 10.445], [6.349, 5.993, 7.612], [0.215, 5.016, 12.368], [4.754, 2.242, 13.148], [7.565, 9.588, 9.106], [6.233, 4.165, 5.675], [3.48, 9.769, 15.366], [6.339, 5.727, 6.005], [6.504, 0.295, 8.88], [4.994, 0.616, 9.344], [2.399, 8.605, 15.623], [2.498, 0.951, 5.99], [7.126, 8.416, 8.087], [6.422, 2.822, 6.543], [9.533, 4.225, 5.78], [0.296, 7.74, 12.242], [5.543, 7.34, 9.893], [2.507, 1.542, 10.648], [4.662, 9.871, 10.343], [5.906, 7.376, 8.317], [1.082, 3.136, 16.757], [8.815, 3.014, 18.456], [5.323, 6.547, 16.901], [8.809, 7.039, 22.131], [5.222, 8.058, 18.505], [1.806, 8.294, 20.547], [1.337, 9.149, 16.776], [1.809, 0.319, 20.742], [3.558, 9.706, 21.03], [5.308, 8.294, 20.549], [3.62, 5.233, 17.266], [0.061, 5.89, 22.555], [3.558, 3.083, 22.502], [8.808, 5.567, 20.745], [0.058, 8.329, 22.504], [5.307, 3.043, 20.545], [7.054, 3.082, 22.501], [7.058, 8.332, 22.506], [3.56, 0.643, 22.555], [3.067, 3.137, 16.615], [3.878, 4.118, 18.887], [1.505, 1.204, 16.001], [3.559, 4.454, 21.03], [0.058, 9.704, 21.033], [7.299, 6.868, 18.498], [8.644, 6.431, 11.725], [0.059, 3.081, 22.5], [7.057, 0.642, 22.56], [1.809, 3.044, 20.546], [6.988, 9.471, 18.811], [10.377, 4.32, 18.896], [3.559, 5.892, 22.558], [3.567, 6.726, 18.786], [8.808, 8.294, 20.549], [5.31, 0.318, 20.741], [10.412, 0.122, 16.878], [7.024, 4.176, 18.909], [5.307, 5.568, 20.742], [8.793, 0.953, 15.897], [7.058, 9.705, 21.035], [8.674, 4.22, 16.862], [1.81, 7.039, 22.129], [5.421, 2.8, 18.341], [5.718, 8.9, 16.637], [7.126, 5.361, 17.179], [8.807, 0.318, 20.746], [9.551, 9.294, 14.35], [5.309, 1.79, 22.129], [1.642, 8.309, 14.269], [8.808, 1.79, 22.13], [5.308, 7.04, 22.131], [7.057, 5.893, 22.555], [1.586, 5.108, 17.218], [3.628, 1.345, 15.575], [3.607, 9.31, 18.823], [0.059, 0.642, 22.556], [1.81, 1.791, 22.129], [7.518, 7.169, 15.636], [10.439, 9.607, 18.834], [1.996, 8.051, 18.428], [7.057, 4.455, 21.03], [7.195, 9.916, 14.827], [0.059, 4.455, 21.03], [0.235, 3.603, 15.079], [5.532, 4.133, 16.874], [3.924, 3.209, 12.133], [8.894, 8.123, 18.535], [1.811, 5.569, 20.739], [7.019, 0.084, 16.885], [3.554, 8.333, 22.501], [8.808, 3.044, 20.547], [10.142, 3.358, 13.285], [5.117, 1.165, 16.994], [8.736, 1.58, 13.079], [0.938, 8.88, 11.39], [2.875, 7.34, 16.53], [5.564, 9.776, 13.693], [4.711, 2.822, 14.632], [8.741, 9.158, 16.827], [7.269, 1.688, 18.205], [0.257, 8.549, 13.678], [8.334, 8.7, 15.24], [0.453, 5.512, 18.166], [2.943, 9.734, 13.309], [8.581, 0.243, 14.408], [0.095, 6.986, 18.376], [5.568, 6.951, 12.94]]}, "structure_after_r2SCAN": {"cell_angstrom": [10.5, 10.5, 28.0], "elements": "Si O O O O O O O O O Si Si O Si O O O O O Si O O Si Si Si O O Si O O O O O Si Si Si Si O O O Si O Si O O Si O Si O O O O O O O Si Si O O Si O Si Si O O Si O O O O O Si Hf Hf O Hf Hf O O O Hf O Hf O O O O O O O O O O O Hf Hf O O O O O O O O O O O Hf O O O Hf O Hf Hf O Hf O O Hf O Hf Hf O O Hf O O Hf O O Hf Hf O Hf O O O Hf O Hf O O Hf O O Be O Li O O O Be Be Be Li Be O Be", "tags": "010010000000111110100001100110100011110101010110101010110010011000011110111212122212222222211122112221121221121212111212122211122111212111121221111111111111111", "positions_angstrom": [[1.001, 0.464, 6.438], [0.727, 9.004, 9.949], [0.733, 9.462, 5.811], [10.414, 1.648, 6.096], [5.426, 7.152, 14.432], [9.079, 9.995, 8.775], [3.467, 5.588, 7.65], [7.79, 6.24, 5.45], [2.524, 7.428, 5.825], [0.857, 7.606, 7.763], [3.625, 1.691, 6.902], [9.263, 5.832, 6.033], [1.523, 10.106, 12.198], [6.264, 7.527, 15.69], [6.357, 1.92, 12.458], [8.221, 3.925, 12.407], [6.277, 5.759, 12.187], [1.061, 4.887, 8.0], [10.746, 1.82, 17.878], [0.24, 6.236, 8.393], [2.949, 3.075, 7.388], [9.174, 3.035, 8.13], [0.988, 7.881, 6.16], [7.634, 5.284, 11.534], [3.606, 2.779, 10.62], [4.939, 6.402, 5.502], [7.831, 2.153, 6.072], [1.292, 1.054, 11.489], [0.193, 6.281, 10.005], [4.55, 7.909, 7.582], [4.945, 2.096, 10.008], [6.599, 3.22, 8.13], [0.977, 0.293, 8.044], [2.572, 4.368, 8.262], [7.838, 2.324, 12.018], [0.089, 10.286, 9.286], [10.339, 6.376, 11.584], [7.243, 9.148, 10.645], [10.41, 6.859, 5.44], [5.361, 8.369, 12.353], [3.802, 6.824, 6.617], [7.996, 2.3, 10.394], [9.294, 2.764, 6.506], [7.729, 4.771, 9.97], [5.089, 1.95, 6.234], [5.672, 8.674, 10.832], [2.983, 4.038, 9.8], [7.906, 3.385, 9.107], [1.066, 2.197, 12.593], [3.947, 0.714, 8.135], [4.229, 0.806, 13.446], [9.305, 6.053, 7.657], [0.056, 0.957, 10.44], [6.349, 5.993, 7.612], [0.308, 5.054, 12.386], [4.898, 2.256, 13.101], [7.565, 9.588, 9.106], [6.233, 4.165, 5.675], [3.851, 9.75, 15.344], [6.339, 5.727, 6.005], [6.504, 0.295, 8.88], [4.996, 0.614, 9.342], [2.763, 8.586, 15.578], [2.498, 0.951, 5.99], [7.126, 8.416, 8.087], [6.422, 2.822, 6.543], [9.533, 4.225, 5.78], [0.438, 7.745, 12.256], [5.541, 7.342, 9.895], [2.572, 1.542, 10.637], [4.666, 9.877, 10.357], [5.906, 7.376, 8.317], [1.41, 3.139, 16.72], [9.197, 2.991, 18.443], [5.706, 6.504, 16.896], [9.226, 6.992, 22.114], [5.619, 8.002, 18.498], [2.222, 8.246, 20.53], [1.712, 9.129, 16.75], [2.225, 0.272, 20.724], [3.974, 9.659, 21.013], [5.724, 8.247, 20.532], [3.99, 5.18, 17.23], [0.478, 5.842, 22.537], [3.974, 3.036, 22.484], [9.225, 5.52, 20.728], [0.475, 8.282, 22.486], [5.723, 2.996, 20.528], [7.47, 3.034, 22.484], [7.474, 8.285, 22.489], [3.976, 0.596, 22.538], [3.404, 3.095, 16.635], [4.285, 4.098, 18.865], [1.833, 1.195, 15.947], [3.975, 4.407, 21.013], [0.475, 9.657, 21.016], [7.716, 6.833, 18.457], [8.726, 6.455, 11.734], [0.475, 3.034, 22.482], [7.474, 0.595, 22.543], [2.225, 2.997, 20.528], [7.393, 9.442, 18.809], [10.79, 4.28, 18.87], [3.975, 5.845, 22.54], [3.945, 6.694, 18.744], [9.224, 8.247, 20.532], [5.726, 0.271, 20.724], [10.769, 0.102, 16.821], [7.42, 4.159, 18.886], [5.724, 5.521, 20.725], [9.123, 0.955, 15.879], [7.474, 9.657, 21.018], [9.078, 4.204, 16.847], [2.226, 6.992, 22.112], [5.812, 2.777, 18.313], [6.084, 8.864, 16.65], [7.517, 5.324, 17.143], [9.224, 0.27, 20.729], [9.867, 9.339, 14.351], [5.725, 1.742, 22.112], [1.956, 8.345, 14.233], [9.224, 1.743, 22.113], [5.724, 6.992, 22.114], [7.473, 5.846, 22.538], [1.962, 5.098, 17.186], [3.942, 1.328, 15.569], [4.015, 9.269, 18.816], [0.475, 0.595, 22.538], [2.226, 1.744, 22.111], [7.86, 7.17, 15.574], [10.816, 9.589, 18.806], [2.398, 8.027, 18.388], [7.473, 4.408, 21.013], [7.498, 9.915, 14.817], [0.476, 4.408, 21.012], [0.568, 3.601, 15.039], [5.938, 4.082, 16.834], [4.035, 3.22, 12.114], [9.298, 8.11, 18.51], [2.227, 5.522, 20.721], [7.369, 0.068, 16.88], [3.971, 8.286, 22.483], [9.224, 2.996, 20.529], [10.277, 3.397, 13.31], [5.483, 1.157, 16.966], [8.888, 1.622, 13.076], [0.998, 8.903, 11.378], [3.249, 7.322, 16.482], [5.788, 9.803, 13.682], [4.935, 2.833, 14.588], [9.1, 9.131, 16.8], [7.652, 1.672, 18.182], [0.552, 8.603, 13.656], [8.656, 8.707, 15.22], [0.836, 5.492, 18.14], [3.111, 9.778, 13.221], [8.864, 0.255, 14.402], [0.495, 6.961, 18.368], [5.685, 6.956, 12.936]]}, "run_times": ["melt and quench of 2 cells with the learned potential PET-MAD, 64 runs (159 atoms): 2,230 to 5,603 s each on 4 vCPUs (AMD EPYC, Intel Xeon).", "r²SCAN relaxation, 128 runs (159 atoms): 107 to 1,411 s each on 16 vCPUs (AMD EPYC, Intel Xeon).", "HSE06 single point, 4 runs (159 atoms): 487 to 757 s each on 16 vCPUs (AMD EPYC, Intel Xeon)."]}